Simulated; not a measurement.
{"formula": "Rb2TiBr4F2", "space_group": "I4/mmm", "property": "refractive index and optical absorption", "method": {"name": "r²SCAN+rVV10 by independent particles, moved to HSE06's gap, without excitons, local fields, phonons or spin–orbit coupling", "program": "dft", "known_error": "In our tests on 54 crystals with direct gaps over 1.2 eV, it missed the refractive index measured below the gap by 3% on average, while Abbe numbers were about a quarter too high, and absorption near the edge was often only half the measured."}, "notes": ["The onsets share the error of HSE06's gap. We have no test on such crystals, and in our tests on other compounds of early transition metals HSE06 was usually wider than the measured gap, mostly an edge of absorption, by 0.4 to 1.0 eV.", "The remaining notes are on the crystal's structure and ground state.", "The gap of a halide in r²SCAN+rVV10 is typically 25 to 35% too narrow, by our tests."], "values": {"refractive_index_at_long_wavelengths": 1.83, "electronic_permittivity": 3.36, "refractive_index_at_589_nm": 1.92, "refractive_index_at_589_nm_by_polarisation": {"across c": 2.02, "along c": 1.72}, "birefringence_at_long_wavelengths": 0.202, "birefringence_at_589_nm": 0.295, "abbe_number": null, "onset_of_direct_absorption_at_1_per_μm_eV": 2.98, "onset_above_band_gap_eV": 0.28, "onset_of_direct_absorption_at_10_per_μm_eV": 3.14, "direct_absorption_at_589_nm_per_μm": 0, "efficiency_of_an_ideal_solar_cell_0.5_μm_thick_by_direct_absorption_percent": 5.1}, "structure": {"cell": {"a": 7.383, "c": 9.322}, "sites": [["Rb", "4d", 0, 0.5, 0.25], ["Ti", "2a", 0, 0, 0], ["Br", "8h", 0.244, 0.244, 0], ["F", "4e", 0, 0, 0.195]], "relaxed_in": "r²SCAN+rVV10", "starting_structure": "a calculated one, made by putting other elements into a structure from the Materials Project or the Crystallography Open Database and relaxing it with the learned potential PET-OMat"}, "ground_state": {"method": "r²SCAN+rVV10", "program": "dft", "energy_above_hull_meV_per_atom": 34, "magnetic_order": "none"}, "notes_on_the_results": {"notes": ["Every transition is moved up by 0.93 eV, which makes the least direct gap 2.75 eV, as in HSE06. The band gap in HSE06 is 2.70 eV, and without phonons nothing is absorbed between the two.", "The transition across r²SCAN+rVV10's least direct gap, at Γ, is forbidden or nearly so: its Kane energy 2|p|²/m is under 0.01 eV. The first transition at that point whose mean Kane energy is 1 eV or more lies 0.38 eV higher.", "Some polarisation reaches 1 per μm at 2.92 eV, and at 3.96 eV all of them do, a spread of 1.04 eV. By axis, it is first reached at 2.92 eV across c and 3.96 eV along c.", "Up to 10 eV, the mean ε₂, smoothed by 0.1 eV, has peaks of 3.2 at 3.2 eV, 3.1 at 4.9 eV, 3.8 at 7.4 eV and 4.4 at 9.5 eV.", "The mean index rises by 0.1050 from 656 to 486 nm, for an Abbe number of 8.8, which doesn't count, since the crystal absorbs at or near those wavelengths.", "Sunlight (AM1.5G) offers 4.0 mA/cm² above the band gap of 2.70 eV, of which a film 500 nm thick on a mirror, with no reflection at its front, absorbs 2.3. With only the radiative loss of a perfect absorber with that gap, a film's efficiency would be 5.1%."]}, "run_times": {"this_property": ["HSE06 single point with band energies (9 atoms, 45 k-points, bands at 4 k-points): 11 s on 16 vCPUs (Intel Xeon).", "r²SCAN+rVV10 single point with independent-particle optics (9 atoms, 75 k-points, 87 bands, k·p interpolation between the k-points): 36 s on 4 vCPUs (Intel Xeon).", "r²SCAN+rVV10 single point with independent-particle optics (9 atoms, 75 k-points, 1 k-point for the optics, 22 empty bands): 21 s on 4 vCPUs (Intel Xeon).", "Together these used 6.7 vCPU-minutes."]}}